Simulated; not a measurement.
{"formula": "Na2UO2(BO3)", "space_group": "Cmcm", "property": "relaxed structure and formation energy", "method": {"name": "r²SCAN+U (U = 1 eV on uranium)", "program": "dft", "known_error": "On oxides and halides of Ce and uranium in our tests, it missed measured formation enthalpies by 0.04 eV per atom on average."}, "notes": ["A learned potential took the relaxation's first steps, and DFT finished it. No distortion of lower symmetry was looked for, except any that an order of spins or orbitals brings, so the crystal may be unstable against one.", "The values with spin–orbit coupling rest on a further run, with no atom moved and the spins started along c. All the others leave it out.", "The hull is built from a list of measured and predicted phases of these elements, in the same method. Most of those were relaxed by a learned potential and then loosely by DFT, which in a few left the potential's cell as it was.", "The energies of the metals with a U, and of O₂, F₂ and Cl₂, each have a shift that is fitted to measured formation enthalpies.", "A label such as O1 counts that element's sites, in the structure's order.", "Our list of phases has no other structure of this formula, so none was compared.", "The moments on uranium are the spins alone, without the orbital moment, which opposes the spin and is usually as large or larger. The real moments on uranium, and their order, may be quite different, or they may vanish.", "Uranium has no stable isotope, so this crystal is radioactive.", "The formation energy isn't corrected for spin–orbit coupling.", "In our tests on UO₂, CeO₂ and CeF₃, the gap in r²SCAN+U was about 1 to 3 eV too narrow (against the measured gaps in Chen and Kaltsoyannis, J. Phys. Chem. C 126, 11426, 2022; Lukens et al., Chemical Science, 2023; and Itoh et al., Journal of Luminescence, 2009).", "With spin–orbit coupling a gap in r²SCAN+U is usually too narrow, so it needn't be nearer the real one than the gap without.", "r²SCAN+U can choose the wrong magnetic order, or give one to a crystal that really has none."], "caution": "Some of these results are doubtful; see the notes after them.", "values": {"formation_energy_eV_per_atom": -2.848, "energy_above_hull_meV_per_atom": 0, "band_gap_eV": 2.11, "gap_is_direct": true, "least_direct_gap_eV": 2.11, "density_g_per_cm3": 5.42, "volume_Å3_per_atom": 12.76, "magnetic_order": "antiferromagnetic", "kind_of_order_is_decided_in_this_method": true, "net_moment_μB_per_formula_unit": 0.0, "band_gap_with_spin_orbit_eV": 1.88, "dimensions_of_bonding": 3, "is_polar": false, "nearest_neighbours_Å": {"B–O": 1.36, "U–O": 1.91, "Na–O": 2.36}, "neighbours": {"Na": "8 O at 2.36 to 2.86 Å [2 more O at 3.41 Å]", "U": "7 O (2 at 1.91 and 5 at 2.31 to 2.52 Å, the nearest two 175° apart) [distorted UO₇ pentagonal bipyramid]", "B": "3 O (1 at 1.36 and 2 at 1.37 Å)", "O1": "1 B at 1.36 Å, 1 U at 2.31 Å and 4 Na at 2.55 Å", "O2": "1 B at 1.37 Å, 2 U at 2.34 and 2.52 Å and 2 Na at 2.82 Å", "O3": "1 U at 1.91 Å and 4 Na (2 at 2.36 and 2 at 2.86 Å)"}, "shortest_distances_of_other_pairs_Å": {"Na–B": 2.87, "Na–U": 3.47, "Na–Na": 3.49, "U–U": 3.97}, "lowest_mixture_of_other_formulas": [{"formula": "NaUO3", "space_group": "Pnma", "share_of_atoms": 0.556, "formation_energy_eV_per_atom": -3.117, "structure_is_from": "the Materials Project"}, {"formula": "NaBO2", "space_group": "R-3c", "share_of_atoms": 0.444, "formation_energy_eV_per_atom": -2.509, "structure_is_from": "the Materials Project"}], "energy_above_that_mixture_meV_per_atom": -1}, "structure": {"cell": {"a": 9.941, "b": 6.626, "c": 6.972}, "sites": [["Na", "8e", 0.1873, 0, 0], ["U", "4c", 0, 0.356, 0.25], ["B", "4c", 0, 0.802, 0.25], ["O", "4c", 0, 0.0074, 0.25], ["O", "8f", 0, 0.3075, 0.5826], ["O", "8g", 0.1924, 0.3424, 0.25]], "relaxed_in": "r²SCAN+U (U = 1 eV on uranium)", "before_relaxation": {"source": "a calculated one from the Open Quantum Materials Database", "space_group": "Cmcm", "cell": {"a": 9.866, "b": 6.621, "c": 6.983}, "sites": [["Na", "8e", 0.1895, 0, 0], ["U", "4c", 0, 0.356, 0.25], ["B", "4c", 0, 0.8017, 0.25], ["O", "4c", 0, 0.0075, 0.25], ["O", "8f", 0, 0.3086, 0.5824], ["O", "8g", 0.1964, 0.3415, 0.25]]}}, "notes_on_the_results": {"notes": ["Through its 8 O, Na shares faces with 3 Na and 2 U, edges with 2 Na and 2 B, and corners with 6 Na and 4 U. Through its 7 O, U shares faces with 4 Na, edges with 2 U and 1 B, and corners with 8 Na and 3 B. Through its 3 O, B shares edges with 4 Na and 1 U, and corners with 3 U.", "The formation energy is relative to bcc Na, uranium's fitted energy, α-rhombohedral B and O₂'s fitted energy.", "The relaxed crystal is itself among the listed phases, one from OQMD.", "Occupations of the f shells' natural orbitals, out of 1 for each spin, with U = 1 eV on uranium: U, majority 1.00, 0.45, 0.17, 0.16, 0.08, 0.05, 0.03 and minority 0.38, 0.15 × 2, 0.07, 0.04, 0.03, 0.01. These 5f orbitals are found without spin–orbit coupling, which would mix them, so the real states are combinations of them.", "The electrons with a U may settle in several states, and this is the lowest that a search found in this cell.", "The band gap is direct, at the zone-boundary point k = (1, 0, 0). The valence bands are as high at the zone-boundary point k = (0.5, 0.5, 0), to within 0.01 eV. Here k is in the reciprocal axes of the conventional cell."]}, "run_times": {"relaxation_and_ground_state": ["r²SCAN+U single point, 10 runs: from 7 s (18 atoms, 36 k-points, light settings) to 45 s (36 atoms, 18 k-points, spin-polarised, light settings) on 4 vCPUs (AMD EPYC), summing to 4.2 min.", "r²SCAN+U single point, 7 runs (spin-polarised): from 12 s (36 atoms, 16 k-points, light settings) to 41 s (18 atoms, 180 k-points) on 16 vCPUs (AMD EPYC), summing to 2.5 min.", "r²SCAN+U search for the lowest filling of the orbitals, 2 runs (18 atoms, 3×3×3 k-mesh, spin-polarised, light settings): 12 to 18 s each on 4 vCPUs (AMD EPYC).", "r²SCAN+U relaxation (18 atoms, 48 k-points, spin-polarised, 8 steps): 67 s on 16 vCPUs (AMD EPYC).", "r²SCAN+U single point with band energies, 2 runs (18 atoms, 180 k-points, spin-polarised): 38 s (bands at 17 k-points) and 56 s (bands at 63 k-points) on 16 vCPUs (AMD EPYC).", "r²SCAN+U single point with band energies (18 atoms, 36 k-points, bands at 12 k-points, spin-polarised): 62 s on 4 vCPUs (AMD EPYC).", "r²SCAN+U+SOC single point with band energies, 2 runs (18 atoms, 36 k-points): 54 s (bands at 12 k-points) and 7.0 min (with a search for the band edges over many further k-points) on 16 vCPUs (AMD EPYC).", "Together these used 3.9 vCPU-hours."]}}